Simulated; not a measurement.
{"formula": "Sc2Cu3", "space_group": "Cmce", "property": "Bader charges", "method": {"name": "r²SCAN, with Bader's analysis of the density", "program": "our DFT code", "known_error": "In our tests on over 100 crystals, our DFT code's and VASP's mean charges of an element differed by 0.01 e in the median, and by about 0.3 e at most, in perchlorates, where our DFT code's match a calculation with all the electrons."}, "notes": ["Sites are numbered by element in the order of the structure's list, and are given only where an element's atoms differ by 0.05 e or more.", "A Bader charge is not an oxidation state: in a salt it's usually smaller, and in an alloy it also counts how the atoms share the space.", "Our own script averages the atoms' charges, and gives any maximum of the density on a bond between two like atoms of a non-metal or metalloid to those atoms.", "Electrons between the atoms, as in an electride, count as an atom's unless the density has a maximum there."], "structure": {"cell": {"a": 4.979, "b": 8.741, "c": 7.487}, "sites": [["Sc", "8f", 0, 0.1584, 0.4034], ["Cu", "4a", 0, 0, 0], ["Cu", "8e", 0.25, 0.3998, 0.25]], "relaxed_in": "r²SCAN", "starting_structure": "a calculated one from the Alexandria database"}, "values": {"mean_charges_e": {"Sc": 1.5, "Cu": -1.0}, "charges_of_unlike_sites_e": {"Cu1": -0.87, "Cu2": -1.06}, "mean_basin_volumes_Å3": {"Sc": 12.2, "Cu": 19.0}}, "ground_state": {"method": "r²SCAN", "program": "our DFT code", "energy_above_hull_meV_per_atom": 63, "magnetic_order": "none"}, "run_times": {"this_property": ["Our DFT code, r²SCAN single point with Bader charges (10 atoms, 600 k-points): 51 s on 4 vCPUs (Intel Xeon)."]}}